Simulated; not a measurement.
{"what": "The passage of one Na atom through monolayer 1H-MoS₂ with two neighbouring S vacancies in the upper face.", "series": ["Metals through monolayer 1H-MoS₂ with two neighbouring S vacancies in the upper face (the metal changes)", "Na through openings in monolayer 1H-MoS₂ (the opening changes)"], "method": "Plane-wave PAW DFT in our DFT code, with a smooth cutoff about 450 eV, Gaussian smearing of 0.01 eV, a dipole correction and a search for lower electronic states at each minimum and top. Structures, and every value that names no other method, are from r²SCAN+rVV10 on Γ alone, at its own lattice constant. The values of HSE06+rVV10, rev-vdW-DF2, RPBE are single points at those structures, and not their own minima or saddles. HSE06's rVV10 has our DFT code's own fitted damping. RPBE has no dispersion. Each value under energies includes the change that r²SCAN+rVV10 gave on a Γ-centred 3×3 k-mesh. The periodic cell is neutral, with one guest, and the sheet free-standing, with no substrate, metal film or field. Energies are static, with no zero-point or thermal terms, and with collinear spin and no spin–orbit coupling.", "search": "The learned potential PET-MAD-S 1.6 proposed the structures: it dropped the atom on up to ten spots of each face (or of one, where they're alike) and put it at 16 random places in the sheet, all within 2.3 Å of the defect's middle, and relaxed 14 ways through, of which 3 had their minima relaxed in DFT. The minima and tops given here were then relaxed in r²SCAN+rVV10, with every atom free and the cell fixed, the tops by a climbing elastic band. The atom was also dropped into the widest channel in r²SCAN+rVV10 itself. The path is the lowest over all those hops, which may be joined through copies by symmetry. Hops that looked far lower than the highest weren't climbed. No path was tried on which the atom stays behind in place of one of the sheet's, so a lower route may exist.", "lab_check": "The barriers are unchecked, as we found no measured one for a metal's passage through a known opening. Against related measurements, mostly on supported sheets or bulk crystals, r²SCAN+rVV10 missed two of our marks. Taking a top under the free atom's energy plus 0.3 eV as passable, it gave 4 of 5 reported outcomes (3 of them inferred with DFT's help), but not the only one that was blocked, Au at bilayer silica. For K on graphene it gave a binding 46% (0.46 eV) stronger, and a height just over 7% lower, than those on graphite, against marks of 25% and 7%. It met our marks on 6 bond lengths in graphene's holes (1.2% off on average; 4 are EXAFS fits of N-doped carbon powders) and on adatoms' sites and magnetism (5 of 6 right, but not Co's site).", "known_errors": "The search can miss a lower path or minimum. A second one, with other random starts and twice the effort, moved 5 of 58 random cases' barriers by over 0.1 eV: one down by 0.4 eV (53%), and four up by 8 to 14%. Another learned potential led DFT to a barrier over 0.1 eV lower in 2 of 27 (by 4 to 5%), and to such a deeper minimum in 1 of 28 (by 7% of its binding). Cells about twice as large moved 10 barriers by 0.05 eV on average (1.5% of their mean, but 45% of the smallest), and their binding energies by up to 7%, though the cases that depend most on the k-mesh weren't among them. In 4 cases VASP, on the same structures, differed by up to 0.02 eV in the barrier (at most 8%) and up to 0.13 eV in the binding energy (29% of that one).", "definitions": "A minimum counts if the guest has pulled none of the sheet's atoms from its place and lies within 3.1 Å of the defect's axis, or else only where no other was found. A landing is the lowest such one that an atom dropped from that side relaxed into, which can lie within the sheet, or at which the proposed paths stopped at over 2.1 Å from the middle on that side, if the way from there has the same top. A barrier is the path's top over that landing, so it leaves out the energy to get away again afterwards. The binding energy is the free atom's and the empty sheet's, less that of the deepest minimum that counts, which needn't lie on the path. A height is over the sheet's middle plane, as that lies about the atom. The solid metal is bcc Na.", "empty_sheet": {"cell": "Mo27S52", "unstrained_lattice_constant_A": 3.172, "faces_are_alike": false, "widest_straight_channel_radius_to_the_nuclei_A": 1.65, "cell_moment_muB": {"r²SCAN+rVV10": 0.0, "HSE06+rVV10": 0.0, "rev-vdW-DF2": 0.0, "RPBE": 0.0}, "highest_filled_and_lowest_empty_level_from_the_upper_vacuum_eV": {"r²SCAN+rVV10": [-6.02, -4.98], "HSE06+rVV10": [-6.29, -4.82]}, "about": "This is the lowest form that was found from starts near the plain cut. One whose atoms have hopped to other sites could be lower.", "largest_move_as_the_opening_relaxed_A": 0.29}, "free_atom_moment_muB": {"r²SCAN+rVV10": 1.0, "HSE06+rVV10": 1.0, "rev-vdW-DF2": 1.0, "RPBE": 1.0}, "energies": {"barrier_from_above_eV": {"r²SCAN+rVV10": 6.63, "HSE06+rVV10": 6.59, "rev-vdW-DF2": 6.56, "RPBE": 6.73}, "barrier_from_below_eV": {"r²SCAN+rVV10": 6.41, "HSE06+rVV10": 6.34, "rev-vdW-DF2": 6.36, "RPBE": 6.48}, "binding_energy_eV": {"r²SCAN+rVV10": 2.57, "HSE06+rVV10": 2.62, "rev-vdW-DF2": 2.26, "RPBE": 2.03}, "top_over_the_free_atom_eV": {"r²SCAN+rVV10": 4.06, "HSE06+rVV10": 3.98, "rev-vdW-DF2": 4.3, "RPBE": 4.7}, "deepest_minimum_over_the_solid_metal_eV": {"r²SCAN+rVV10": -1.44}, "top_over_the_solid_metal_eV": {"r²SCAN+rVV10": 5.19}, "deepest_minimum_over_an_adatom_on_the_perfect_sheet_eV": {"r²SCAN+rVV10": -1.08, "HSE06+rVV10": -1.15, "rev-vdW-DF2": -1.08, "RPBE": -1.16}, "top_over_an_adatom_on_the_perfect_sheet_eV": {"r²SCAN+rVV10": 5.55, "HSE06+rVV10": 5.44, "rev-vdW-DF2": 5.49, "RPBE": 5.57}}, "agreement": {"barrier_from_above": "The 4 functionals span 0.17 eV (3% of r²SCAN+rVV10's value), and agree on the sign.", "binding_energy": "The 4 functionals span 0.59 eV (23% of r²SCAN+rVV10's value), and agree on the sign.", "top_over_the_free_atom": "The 4 functionals span 0.72 eV (18% of r²SCAN+rVV10's value), and agree on the sign."}, "rates": {"about": "log₁₀ of the passages a second of an atom at the upper landing, by Arrhenius's law with an assumed, and not calculated, attempt frequency of 10¹³ per second. It leaves out getting away on the far side, and the atom's leaving by easier ways.", "at_100_C": {"r²SCAN+rVV10": -76.5, "HSE06+rVV10": -76.0, "rev-vdW-DF2": -75.6, "RPBE": -77.9, "spread_in_decades": 2.3}, "at_400_C": {"r²SCAN+rVV10": -36.6, "HSE06+rVV10": -36.3, "rev-vdW-DF2": -36.1, "RPBE": -37.4, "spread_in_decades": 1.3}}, "landing_from_above": {"height_A": 2.81, "nearest_neighbours_A": {"S": [3.02, 3.03, 3.23, 3.25], "Mo": [3.26, 3.31]}, "guest_hirshfeld_moment_muB": 0.01, "guest_bader_charge_e": 0.89, "largest_move_of_a_sheet_atom_A": 0.08, "cell_moment_muB": {"r²SCAN+rVV10": 1.0, "HSE06+rVV10": 1.0, "rev-vdW-DF2": 1.0, "RPBE": 1.0}, "highest_filled_and_lowest_empty_level_from_the_upper_vacuum_eV": {"r²SCAN+rVV10": [-4.92, -4.45], "HSE06+rVV10": [-5.27, -4.3]}}, "landing_from_below": {"height_A": -3.61, "nearest_neighbours_A": {"S": [2.74, 2.75, 2.77]}, "guest_hirshfeld_moment_muB": 0.0, "guest_bader_charge_e": 0.91, "largest_move_of_a_sheet_atom_A": 0.08, "cell_moment_muB": {"r²SCAN+rVV10": 1.0, "HSE06+rVV10": 1.0, "rev-vdW-DF2": 1.0, "RPBE": 1.0}, "highest_filled_and_lowest_empty_level_from_the_upper_vacuum_eV": {"r²SCAN+rVV10": [-5.33, -4.94], "HSE06+rVV10": [-5.65, -4.84]}}, "top_of_the_path": {"height_A": -0.1, "nearest_neighbours_A": {"S": [2.48, 2.54, 2.57, 2.65], "Mo": [2.63, 2.67, 2.9, 2.97]}, "guest_hirshfeld_moment_muB": 0.02, "guest_bader_charge_e": 0.77, "sheet_bonds_opened": ["Mo–S from 2.35 to 4.78 Å", "Mo–S from 2.37 to 3.91 Å"], "sheet_bonds_made": ["Mo–S from 3.99 to 2.54 Å"], "largest_move_of_a_sheet_atom_A": 2.06, "cell_moment_muB": {"r²SCAN+rVV10": 1.0, "HSE06+rVV10": 1.0, "rev-vdW-DF2": 1.0, "RPBE": 1.0}, "highest_filled_and_lowest_empty_level_from_the_upper_vacuum_eV": {"r²SCAN+rVV10": [-5.58, -5.13], "HSE06+rVV10": [-5.85, -4.96]}, "energy_of_bending_the_sheet_alone_eV": 5.61}, "path": {"about": "From above to below, in r²SCAN+rVV10, without the finer mesh. Energies count from the landing from above, and the images' include the smearing's entropy.", "steps": [{"minimum_eV": 0.0, "height_A": 2.81, "nearest_neighbours_A": {"S": [3.02, 3.03, 3.23, 3.25], "Mo": [3.26, 3.31]}}, {"hop": "climbed", "top_eV": 6.59, "images_height_A": [2.81, 2.4, 2.09, 0.94, -0.1, -1.04, -2.38, -3.33, -3.61], "images_eV": [0.0, 2.01, 4.85, 6.17, 6.59, 6.42, 5.17, 1.62, 0.22], "images_cell_moment_muB": [1.0, 1.0, 1.0, 1.0, 1.0, 1.0, 1.0, 1.0, 1.0]}, {"minimum_eV": 0.22, "height_A": -3.61, "nearest_neighbours_A": {"S": [2.74, 2.75, 2.77]}}], "crosses_this_far_from_the_axis_A": 1.2, "higher_paths_tops_eV": [7.06, 7.29]}, "structures": {"about": "Cartesian positions in Å, from r²SCAN+rVV10, of the guest and of 24 of the sheet's atoms about its way.", "cell": [[14.276, 8.242, 0.0], [-14.276, 8.242, 0.0], [0.0, 0.0, 17.0]], "empty": ["Mo 2.29 -0.49 -0.14", "S 3.82 -1.36 1.50", "S 3.97 -1.36 -1.61", "S -3.85 1.38 1.53", "S -3.96 1.39 -1.58", "Mo -0.72 -0.41 -0.17", "S 0.77 -1.40 -1.71", "Mo -2.32 2.27 -0.09", "S -0.82 1.36 -1.71", "S -2.33 4.05 1.52", "S -2.41 4.12 -1.60", "Mo 0.72 2.22 -0.14", "S 2.13 1.23 1.49", "S 2.38 1.37 -1.64", "Mo -0.80 5.00 -0.04", "S 0.73 3.99 1.50", "S 0.81 4.11 -1.61", "Mo -2.32 -3.16 -0.01", "S -0.73 -4.03 1.53", "S -0.78 -4.13 -1.58", "Mo 0.80 -3.15 -0.09", "Mo -3.89 -0.43 -0.01", "S -2.17 -1.25 1.49", "S -2.34 -1.35 -1.62"], "landing_from_above": ["Na -0.84 1.67 2.66", "Mo 2.30 -0.49 -0.14", "S 3.83 -1.37 1.49", "S 3.98 -1.37 -1.61", "S -3.86 1.38 1.53", "S -4.01 1.37 -1.61", "Mo -0.72 -0.40 -0.17", "S 0.77 -1.39 -1.71", "Mo -2.38 2.27 -0.14", "S -0.83 1.38 -1.73", "S -2.34 4.04 1.50", "S -2.40 4.16 -1.62", "Mo 0.77 2.18 -0.18", "S 2.16 1.22 1.50", "S 2.42 1.36 -1.66", "Mo -0.80 5.01 -0.04", "S 0.73 3.96 1.47", "S 0.80 4.12 -1.61", "Mo -2.31 -3.15 0.00", "S -0.72 -4.02 1.54", "S -0.78 -4.12 -1.57", "Mo 0.81 -3.13 -0.08", "Mo -3.90 -0.43 -0.01", "S -2.16 -1.23 1.50", "S -2.35 -1.35 -1.62"], "landing_from_below": ["Na -0.80 -0.47 -3.72", "Mo 2.30 -0.42 -0.17", "S 3.81 -1.34 1.47", "S 3.98 -1.36 -1.61", "S -3.85 1.37 1.54", "S -3.97 1.39 -1.57", "Mo -0.74 -0.45 -0.14", "S 0.79 -1.40 -1.69", "Mo -2.33 2.25 -0.08", "S -0.80 1.37 -1.68", "S -2.32 4.03 1.53", "S -2.40 4.11 -1.58", "Mo 0.77 2.24 -0.16", "S 2.17 1.27 1.49", "S 2.41 1.40 -1.67", "Mo -0.79 5.00 -0.03", "S 0.75 3.99 1.49", "S 0.81 4.14 -1.62", "Mo -2.33 -3.18 -0.02", "S -0.74 -4.04 1.54", "S -0.80 -4.15 -1.59", "Mo 0.77 -3.17 -0.11", "Mo -3.91 -0.43 -0.01", "S -2.19 -1.27 1.51", "S -2.36 -1.37 -1.61"], "top_of_the_path": ["Na -1.19 0.20 -0.06", "Mo 2.39 -0.53 0.00", "S 3.90 -1.43 1.59", "S 3.96 -1.39 -1.56", "S -3.72 1.46 1.33", "S -3.99 1.35 -1.70", "Mo 0.13 -1.65 1.25", "S 0.56 -1.36 -1.13", "Mo -2.37 2.58 -0.39", "S -0.81 1.77 -1.95", "S -2.32 4.15 1.39", "S -2.46 4.41 -1.79", "Mo 0.69 2.49 -0.29", "S 1.99 1.32 1.47", "S 2.34 1.34 -1.60", "Mo -0.80 5.14 -0.15", "S 0.67 4.13 1.43", "S 0.86 4.31 -1.72", "Mo -2.41 -3.23 0.03", "S -0.73 -4.01 1.63", "S -0.86 -4.16 -1.58", "Mo 0.90 -3.45 -0.14", "Mo -4.00 -0.49 -0.06", "S -2.30 -1.39 1.58", "S -2.53 -1.49 -1.61"]}, "run_times": ["relaxation with r²SCAN+rVV10 in our DFT code (3 atoms): 6 s on 8 vCPUs (AMD EPYC).", "starting structures, relaxed by the learned potential PET-MAD-S 1.6 (79 atoms): 52 s on 4 vCPUs (AMD EPYC).", "r²SCAN+rVV10 relaxations in our DFT code, with searches for lower electronic states, 29 runs (79 to 80 atoms): 93 to 384 s each on 16 vCPUs (AMD EPYC).", "a search for resting places and paths, by the learned potential PET-MAD-S 1.6 (80 atoms): 1,224 s on 8 vCPUs (AMD EPYC).", "r²SCAN+rVV10 climbing elastic band in our DFT code, with a search for lower electronic states at its top, 3 runs (80 atoms): 1,794 to 2,816 s each on 16 vCPUs (AMD EPYC).", "single points in our DFT code, with searches for lower electronic states, by r²SCAN+rVV10, rev-vdW-DF2, RPBE, 5 runs (1 to 80 atoms): 30 to 1,627 s each on 16 vCPUs (AMD EPYC).", "HSE06+rVV10 single point in our DFT code, started from r²SCAN+rVV10's, with searches for lower electronic states, 5 runs (1 to 80 atoms): 17 to 75 s each on one H200.", "single points in our DFT code, with searches for lower electronic states, by r²SCAN+rVV10 (79 atoms): 401 s on 16 vCPUs (AMD EPYC).", "r²SCAN+rVV10 relaxation of the solid metal in our DFT code (1 atoms): 9 s on 8 vCPUs (AMD EPYC)."]}